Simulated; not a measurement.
{"formula": "ZnS", "space_group": "P3m1", "property": "pair of antisites", "of": {"defect": "S and Zn on each other's sites", "ends_as": "another defect, in which an exchanged atom lies far from the site that it was given", "charge": 0}, "method": {"name": "r²SCAN supercell, relaxed in a fixed cell", "program": "dft", "known_error": "It wasn't checked against measurement; in our tests larger cells changed it by up to 0.52 eV, and may change it by more where the two atoms aren't neighbours or leave their sites."}, "notes": ["Two nearby atoms of unlike elements, from among S and Zn, were exchanged in a supercell of 196 atoms that repeats every 10.1 Å, and all atoms were relaxed in the fixed cell.", "Only the neutral defect was calculated, though in a crystal with a gap a charged one may cost less.", "An element's sites are numbered in the order in which the structure lists them.", "The remaining notes are on the crystal's structure and ground state.", "The gap in r²SCAN is typically 20 to 30% too narrow, by our tests."], "structure": {"cell": {"a": 3.81, "c": 43.599}, "sites": [["Zn", "1a", 0, 0, 0], ["Zn", "1a", 0, 0, 0.1429], ["Zn", "1a", 0, 0, 0.2859], ["Zn", "1a", 0, 0, 0.5001], ["Zn", "1a", 0, 0, 0.7143], ["Zn", "1b", "1/3", "2/3", 0.2144], ["Zn", "1b", "1/3", "2/3", 0.4286], ["Zn", "1b", "1/3", "2/3", 0.5716], ["Zn", "1b", "1/3", "2/3", 0.7857], ["Zn", "1b", "1/3", "2/3", 0.9287], ["Zn", "1c", "2/3", "1/3", 0.0715], ["Zn", "1c", "2/3", "1/3", 0.3573], ["Zn", "1c", "2/3", "1/3", 0.643], ["Zn", "1c", "2/3", "1/3", 0.8572], ["S", "1a", 0, 0, 0.0894], ["S", "1a", 0, 0, 0.2324], ["S", "1a", 0, 0, 0.4465], ["S", "1a", 0, 0, 0.6608], ["S", "1a", 0, 0, 0.9465], ["S", "1b", "1/3", "2/3", 0.1608], ["S", "1b", "1/3", "2/3", 0.3751], ["S", "1b", "1/3", "2/3", 0.5181], ["S", "1b", "1/3", "2/3", 0.7322], ["S", "1b", "1/3", "2/3", 0.8751], ["S", "1c", "2/3", "1/3", 0.0179], ["S", "1c", "2/3", "1/3", 0.3037], ["S", "1c", "2/3", "1/3", 0.5894], ["S", "1c", "2/3", "1/3", 0.8036]], "relaxed_in": "r²SCAN", "starting_structure": "a calculated one from the Materials Project"}, "values": {"energy_to_exchange_two_nearby_atoms_eV": 7.11}, "ground_state": {"method": "r²SCAN", "program": "dft", "energy_above_hull_meV_per_atom": 0, "magnetic_order": "none"}, "notes_on_the_results": {"notes": ["The cheapest pair that stays exchanged is S13–Zn8 (4.47 Å), whose exchange takes 7.11 eV.", "The exchanged S ends 1.2 Å from the site that it was given, so the energy is that of what the swap turns into, and not of a plain pair of antisites. The distances that shorten by 0.4 Å or more, to under 3.6 Å, are 1 S–Zn from 3.81 to 2.27 Å, 1 S–Zn from 3.81 to 2.39 Å, 1 Zn–Zn from 3.81 to 2.95 Å, 1 Zn–Zn from 3.81 to 3.09 Å, 4 S–Zn from 3.81 to 3.15 Å, 1 Zn–Zn from 3.81 to 3.36 Å and 8 more, which may include new bonds. In all, 2 Zn and 2 S move by 0.8 to 1.6 Å.", "The crystal's gap in r²SCAN is 2.72 eV, and the swap leaves 2.0 electrons in it, about 0.4 eV above the valence band, and 2.0 electrons in it, about 0.8 eV above the valence band. Its empty levels lie down to about 0.1 eV under the conduction band.", "A learned potential (PET-OMat) gave DFT its first guesses. It also pushed the atoms around this pair to look for other minima, and the lowest that it reached in that way led DFT to the form that counts. Also relaxed: S4–Zn13 (4.47 Å) from a pushed guess, at the same energy; S5–Zn10 (4.47 Å) from a pushed guess, 0.27 eV higher; S2–Zn2 (5.45 Å) from a pushed guess, 0.28 eV higher; S12–Zn7 (5.87 Å) from a pushed guess, 0.31 eV higher; S1–Zn1 (5.45 Å) from a pushed guess, 0.32 eV higher; S1–Zn2 (2.33 Å), 0.40 eV higher; S7–Zn7 (2.33 Å), 0.41 eV higher; S9–Zn9 (2.33 Å), 0.41 eV higher; S5–Zn1 (2.33 Å), 0.41 eV higher; S10–Zn10 (2.33 Å), 0.44 eV higher; S8–Zn8 (2.33 Å), 0.44 eV higher; S2–Zn3 (2.33 Å), 0.44 eV higher; and 16 more. S8–Zn4 (2.33 Å), S10–Zn14 (2.33 Å), S2–Zn6 (2.33 Å), S1–Zn11 (2.33 Å), S12–Zn3 (2.33 Å), S13–Zn8 (2.33 Å), S5–Zn10 (2.33 Å), S4–Zn13 (2.33 Å), S9–Zn5 (2.33 Å), S7–Zn12 (2.33 Å), S6–Zn2 (2.33 Å), S3–Zn7 (2.33 Å), S11–Zn1 (2.33 Å), S14–Zn9 (2.33 Å), S10–Zn9 (3.90 Å), S8–Zn7 (3.90 Å), S1–Zn1 (3.90 Å), S2–Zn2 (3.90 Å) and S9–Zn5 (4.47 Å) don't count, since on relaxing one of the two atoms goes back to its own site, or to another site of its element, or a like atom takes the site that it left. But the exchange of S9–Zn5 (4.47 Å) then leaves another defect, with an atom of Zn 2.6 Å from the nearest Zn site. That takes only about 3.5 eV, on the relaxation's k-points and with no further check, so the crystal may disorder more easily than its swap suggests. Further pairs were relaxed only with that potential, which puts S2–Zn11 (7.35 Å), S9–Zn8 (7.97 Å), S12–Zn2 (7.35 Å) and 14 more higher, though it can misrank them, but can't rule out S9–Zn13 (4.47 Å), S4–Zn8 (4.47 Å), S12–Zn6 (4.47 Å) and 29 more."]}, "run_times": {"this_property": ["Choice of a supercell, 2 runs: 1 to 2 s each on 16 vCPUs.", "The learned potential PET-OMat, relaxations of a supercell with an antisite pair, 2 runs (196 atoms): 5.7 min (18 defect positions) and 8.4 min (76 defect positions) on 16 vCPUs (Intel Xeon).", "r²SCAN relaxation in a fixed cell, 68 runs (196 atoms, 4 k-points): from 1.8 min (7 steps) to 21 min (35 steps) on 16 vCPUs (Intel Xeon), summing to 7.1 h.", "r²SCAN single point, 147 runs: from 20 s (28 atoms, 28 k-points) to 7.9 min (196 atoms, 9 k-points, spin-polarised) on 16 vCPUs (Intel Xeon), summing to 9.3 h.", "Together these used 266 vCPU-hours.", "Its runs, timed or not, include those on the perfect crystal."]}}